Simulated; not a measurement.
{"formula": "Sr3Pt2P4", "space_group": "C2/m", "property": "plasma frequency and Fermi velocity", "method": {"name": "r²SCAN", "program": "The DFT code and BoltzTraP2 26.3.1", "known_error": "In our tests on 28 metals, its plasma frequencies missed the measured ones by 13% in the median and were mostly too high, most of all in the magnets Fe and FeSn, at 1.7 and 2.6 times the measured."}, "notes": ["BoltzTraP2 interpolated the bands from 771 irreducible k-points. The sums over the Fermi surface are at 300 K, without spin–orbit coupling. The plasma frequency is Drude's, unscreened. All electrons are taken to have one mean free path λ, which isn't calculated. Correlations that make electrons heavier are left out."], "structure": {"cell": {"a": 11.285, "b": 4.194, "c": 8.231, "beta": 95.31}, "sites": [["Sr", "2a", 0, 0, 0], ["Sr", "4i", 0.3335, 0, 0.3305], ["Pt", "4i", 0.3896, 0, 0.7199], ["P", "4i", 0.0535, 0, 0.3883], ["P", "4i", 0.2768, 0, 0.943]], "relaxed_in": "r²SCAN", "starting_structure": "a calculated one from the Alexandria database"}, "values": {"plasma_frequency_eV": 3.47, "rms_fermi_velocity_1e5_m_per_s": 4.93, "resistivity_times_mean_free_path_1e-16_ohm_m2": 23.2, "lowest_plasma_frequency_eV": 1.74, "highest_plasma_frequency_eV": 4.81, "resistivity_times_mean_free_path_along_best_axis_1e-16_ohm_m2": 14.0, "resistivity_times_mean_free_path_along_worst_axis_1e-16_ohm_m2": 64.0}, "ground_state": {"method": "r²SCAN", "program": "dft", "energy_above_hull_meV_per_atom": 27, "magnetic_order": "none"}, "notes_on_the_results": {"notes": ["The plasma frequency is 4.81 eV along b, 3.16 along [10−1] and 1.74 at 18° from [101], with a root mean square of 3.47. On their own k-mesh, these sums have 0.41 states per eV and atom at the Fermi level.", "The resistivity times λ is 14.0 × 10⁻¹⁶ Ω m² along b, 23.9 at 6° from [10−1] and 64.0 at 24° from [101], with a harmonic mean of 23.2."]}, "run_times": {"this_property": ["r²SCAN single point with band energies, 5 runs (9 atoms, 240 k-points): from 11 s (bands at 112 k-points) to 18 s (bands at 320 k-points) on 16 vCPUs (AMD EPYC), summing to 77 s.", "BoltzTraP2, band interpolation and Boltzmann transport, 3 runs (9 atoms, 3 bands): from 4 s (112 irreducible k-points) to 7 s (771 irreducible k-points) on 4 vCPUs (AMD EPYC), summing to 15 s.", "Together these used 22 vCPU-minutes."]}}